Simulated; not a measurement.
{"formula": "Ba3Cr2O6", "space_group": "R-3c", "property": "refractive index and optical absorption", "method": {"name": "r²SCAN+U by independent particles, moved to HSE06's gap, without excitons, local fields, phonons or spin–orbit coupling", "program": "dft", "known_error": "We have no test on magnets, and in our tests on 54 other crystals with direct gaps over 1.2 eV, it missed the refractive index measured below the gap by 3% on average."}, "notes": ["In a magnet one shift for all transitions is crude, and those within an ion's own shell, which colour many such crystals, are missing.", "The onsets share the error of HSE06's gap. In our tests on 44 magnetic insulators of 3d metals, HSE06 missed the measured gap, mostly an edge of absorption, by 0.7 eV on average, and was usually too wide.", "Coordinates of k are in the reciprocal axes of the conventional cell.", "The remaining notes are on the crystal's structure and ground state.", "In our tests on oxides, the gap in r²SCAN with a U missed measured ones by 0.5 eV on average, and was about as often too wide as too narrow.", "r²SCAN+U can choose the wrong magnetic order, or give one to a crystal that really has none."], "structure": {"cell": {"a": 10.179, "c": 10.856}, "sites": [["Ba", "18e", 0.3667, 0, 0.25], ["Cr", "6a", 0, 0, 0.25], ["Cr", "6b", 0, 0, 0], ["O", "36f", 0.0297, 0.1625, 0.3798]], "relaxed_in": "r²SCAN+U (U = 1 eV on Cr)", "starting_structure": "a guess, made by putting other elements into another crystal's structure, and relaxing or resizing it with learned potentials"}, "values": {"refractive_index_at_long_wavelengths": 2.06, "electronic_permittivity": 4.25, "refractive_index_at_589_nm": 2.11, "refractive_index_at_589_nm_by_polarisation": {"across c": 2.07, "along c": 2.18}, "birefringence_at_long_wavelengths": 0.093, "birefringence_at_589_nm": 0.109, "abbe_number": 31, "onset_of_direct_absorption_at_1_per_μm_eV": 4.05, "onset_above_band_gap_eV": 0.05, "onset_of_direct_absorption_at_10_per_μm_eV": 4.96, "direct_absorption_at_589_nm_per_μm": 0, "efficiency_of_an_ideal_solar_cell_0.5_μm_thick_by_direct_absorption_percent": 0.0}, "ground_state": {"method": "r²SCAN+U", "program": "dft", "energy_above_hull_meV_per_atom": 0, "magnetic_order": "ferrimagnetic"}, "notes_on_the_results": {"notes": ["Every transition is moved up by 1.36 eV, which makes the least direct gap 4.05 eV, as in HSE06. The band gap in HSE06 is 4.00 eV, and without a phonon or the flip of a spin nothing is absorbed between the two.", "The transition across r²SCAN+U's least direct gap, at the zone-boundary point k = (0.5, 0.5, 0), is weak: its Kane energy 2|p|²/m is 0.02 eV, as a mean over polarisations (0.03 across c and 0.01 along c). That is summed over the 2 transitions within about 0.03 eV of the lowest. The first transition at that point whose mean Kane energy is 1 eV or more lies 2.43 eV higher.", "The polarisations' onsets lie close together: their spread, from where one reaches 1 per μm to where all do, is 0.02 eV.", "Up to 11 eV, the mean ε₂, smoothed by 0.1 eV, has peaks of 0.69 at 4.2 eV and 6.2 at 7.3 eV."]}, "run_times": {"this_property": ["HSE06 single point with band energies (22 atoms, 3×3×3 k-mesh, bands at 5 k-points, spin-polarised): 72 s on 16 vCPUs (AMD EPYC).", "r²SCAN+U single point with independent-particle optics (22 atoms, 128 k-points, 213 bands, k·p interpolation between the k-points, spin-polarised): 56 s on 16 vCPUs (AMD EPYC).", "r²SCAN+U single point with independent-particle optics (22 atoms, 128 k-points, 1 k-point for the optics, 86 empty bands, spin-polarised): 34 s on 16 vCPUs (AMD EPYC).", "Together these used 43 vCPU-minutes."]}}